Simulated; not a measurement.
{"formula": "Zr2Rh3Cd", "space_group": "P-3m1", "property": "orbital make-up of the electronic states", "method": {"name": "r²SCAN, with Löwdin's projections of the states", "program": "our DFT code", "known_error": "In our tests on 61 crystals, our DFT code and VASP agreed within 0.05 eV on a centre and 1 point on a share nine times in ten, but another choice of orbitals often changes a share by 10 to 60% of itself, and typically moves a centre by 0.1 eV, or by 0.3 for an early metal's d and 0.7 for a metal's p."}, "notes": ["Our DFT code projects the states on free atoms' orbitals, made orthogonal by Löwdin's method, and our own script averages over energy, so counts and shares are approximate.", "A shell's centre is the mean energy of the middle 80% of its filled states, over all its element's atoms, and its marks are the means around their 10% and 90% points. Its count includes its share of the bonds, so a formally empty shell has one too.", "In our tests against measurement (in arXiv:1505.05245 and arXiv:2007.11150), r²SCAN put the d states of Zn and Cd 1.6 to 3.2 eV too high.", "Energies are from the Fermi level, and states are counted down to −12 eV, or −17 for Zr 4d and Cd 4d. A shell may have gaps between its marks, so its centre is a mean and needn't be a level. Weight in a distant band can pull a mark far out, and the centre too.", "Densities of states are of both spins, and are converged to about 5%, except beside narrow peaks and in dips. Those at the Fermi level are averaged over about 0.1 eV, so beside a steep edge they take in its tail.", "The rest of the states lies in shells that aren't named, such as most elements' outer s, or in no orbital, as between the atoms. Most metals' empty p shells aren't projected on, so their neighbours' counts and shares take in part of that weight."], "structure": {"cell": {"a": 4.589, "c": 5.612}, "sites": [["Zr", "2d", "1/3", "2/3", 0.1879], ["Rh", "1a", 0, 0, 0], ["Rh", "2d", "1/3", "2/3", 0.7029], ["Cd", "1b", 0, 0, 0.5]], "relaxed_in": "r²SCAN", "starting_structure": "a guess, made by putting other elements into another crystal's structure, and relaxing or resizing it with learned potentials"}, "values": {"filled_shells": {"Zr 4d": {"electrons_per_atom": 2.9, "centre_eV": -3.15, "lower_mark_eV": -4.9, "upper_mark_eV": -0.8}, "Rh 4d": {"electrons_per_atom": 8.4, "centre_eV": -3.03, "lower_mark_eV": -4.5, "upper_mark_eV": -1.7}, "Cd 4d": {"electrons_per_atom": 9.9, "centre_eV": -9.18, "lower_mark_eV": -9.3, "upper_mark_eV": -9.0}}, "states_at_the_fermi_level_per_eV_per_atom": 0.76, "mean_states_per_eV_per_atom_in_ranges_from_the_fermi_level": {"−1.5 to 0 eV": 0.4, "−0.3 to 0 eV": 0.54, "0 to 0.3 eV": 0.83, "0 to 1.5 eV": 0.75}, "shares_at_the_fermi_level_percent": {"Rh 4d": 45, "Zr 4d": 30, "the rest": 25}, "states_at_the_fermi_level_per_eV_per_atom_of_its_element": {"Zr 4d": 0.68, "Rh 4d": 0.68, "Cd 4d": 0.017}}, "ground_state": {"method": "r²SCAN", "program": "our DFT code", "energy_above_hull_meV_per_atom": 0, "magnetic_order": "none"}, "notes_on_the_results": {"notes": ["Within 1.5 eV of the Fermi level the density of states, per eV and atom and averaged over about 0.1 eV, is highest (0.85) at +0.75 eV. Within 1.5 eV of the Fermi level it is lowest (0.23) at −0.70 eV."]}, "run_times": {"this_property": ["Our DFT code, r²SCAN single point with density of states (6 atoms, 567 k-points, 3,468-point k-mesh for the density of states): 28 s on 16 vCPUs (Intel Xeon)."]}}